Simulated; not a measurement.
{"material": "Mo₀.₂₅W₀.₇₅S₂ on WTeSe", "family": "stacked monolayers of transition-metal dichalcogenides", "design": {"first": "WTeSe", "second": "Mo0.25W0.75S2"}, "what": "The band offsets of one monolayer on another. The barrier for an electron is the second sheet's conduction edge less the first's, and for a hole the first's valence edge less the second's. Where a sheet's two faces are of different elements, the one named last faces the other sheet. A polar sheet's free structure may be given either way up. No sheet's stability was tested. Structures are Cartesian, in Å.", "method": "Each free sheet is relaxed in r²SCAN+rVV10 within its structure type, after a rough relaxation in PBEsol. Its band edges against the vacuum are HSE06's, with r²SCAN's shift by spin–orbit coupling. A slightly strained common cell, relaxed in r²SCAN+rVV10, adds the dipole that joining makes. It stands for a twisted or incommensurate stack, on which the spacing and binding depend. The sheets' mixing of states and screening of each other are left out, as are excitons, and an alloy is one ordered cell. All is in VASP, without spin polarisation.", "check_against_measurements": {"summary": "Five measured barriers for electrons, all between dichalcogenides of Mo, W or Pt, were missed by 0.07 eV on average, and the difference between two that share a sheet by 0.13 eV, against 0.29 for predicting no change. Three are differences of excitons' energies that neglect their binding, so are probably too small (Baranowski 2017, Catanzaro 2023, Zhao 2024), one is converted from a valence offset (Li 2021, with Goryca 2019's gaps), and the only one from tunnelling spectra was missed by 0.26 eV (Zhang 2025). No polar sheet, no sheet of Zr, Hf or Pd, and no gap or binding energy was checked.", "properties": {"barrier for electrons": {"bar": "missed, with only five measured junctions and four independent changes, where it asks for six of each (their error in a change was 0.13 eV, against 0.29 for predicting none)", "least_change_taken_as_resolved": "0.3 eV"}}, "failed": {"barrier for holes": "an error in a change of 1.12 eV, against a bar of 0.35 and 1.07 for predicting no change, mostly through three doubtful measurements among nine"}}, "caution": "Some of these results are doubtful; see the notes after them.", "first": {"name": "WTeSe", "formula": "WTeSe", "structure_type": "trigonal prisms, like MoS₂", "edges_against_the_facing_vacuum_eV": {"r2SCAN": {"valence": -5.487, "conduction": -4.011}, "HSE06": {"valence": -5.675, "conduction": -3.876}, "HSE06_with_spin_orbit_shift": {"valence": -5.42, "conduction": -3.926}}, "edges_in_this_cell's_zone": ["K", "K"], "gap_eV": 1.493, "least_direct_gap_eV": 1.493, "vacuum_rise_from_far_to_facing_side_eV": 0.772, "before_relaxing": {"symbols": ["Se", "W", "Te"], "cell": [[3.3667, 0.0, 0.0], [-1.68335, 2.915648, 0.0], [0.0, 0.0, 17.626594]], "positions": [[-0.0, 1.943765, 7.0], [0.0, 0.0, 8.681272], [-0.0, 1.943765, 10.626594]]}, "relaxed": {"symbols": ["Se", "W", "Te"], "cell": [[3.420132, 0.0, 0.0], [-1.710066, 2.961921, 0.0], [0.0, 0.0, 17.471381]], "positions": [[-0.0, 1.974614, 7.0], [-0.0, 0.0, 8.614194], [-0.0, 1.974614, 10.471381]]}}, "second": {"name": "Mo0.25W0.75S2", "formula": "MoW3S8", "structure_type": "trigonal prisms, with the metals ordered in a 2×2 cell", "edges_against_the_facing_vacuum_eV": {"r2SCAN": {"valence": -5.96, "conduction": -4.065}, "HSE06": {"valence": -6.17, "conduction": -3.912}, "HSE06_with_spin_orbit_shift": {"valence": -5.996, "conduction": -3.948}}, "edges_in_this_cell's_zone": ["K", "K"], "gap_eV": 2.048, "least_direct_gap_eV": 2.048, "vacuum_rise_from_far_to_facing_side_eV": -0.0, "before_relaxing": {"symbols": ["S", "Mo", "S", "S", "W", "S", "S", "W", "S", "S", "W", "S"], "cell": [[6.3142, 0.0, 0.0], [-3.1571, 5.468258, 0.0], [0.0, 0.0, 17.153204]], "positions": [[-0.0, 1.822753, 7.0], [0.0, 0.0, 8.576602], [-0.0, 1.822753, 10.153204], [-1.57855, 4.556881, 7.0], [-1.57855, 2.734129, 8.576602], [-1.57855, 4.556881, 10.153204], [3.1571, 1.822753, 7.0], [3.1571, 0.0, 8.576602], [3.1571, 1.822753, 10.153204], [1.57855, 4.556881, 7.0], [1.57855, 2.734129, 8.576602], [1.57855, 4.556881, 10.153204]]}, "relaxed": {"symbols": ["S", "Mo", "S", "S", "W", "S", "S", "W", "S", "S", "W", "S"], "cell": [[6.348721, 0.0, 0.0], [-3.17436, 5.498154, 0.0], [0.0, 0.0, 17.122658]], "positions": [[-0.0, 1.835131, 7.0], [-0.0, 0.0, 8.561329], [-0.0, 1.835131, 10.122658], [-1.58509, 4.580588, 7.0], [-1.58176, 2.752206, 8.561329], [-1.58509, 4.580588, 10.122658], [3.17436, 1.832718, 7.002283], [-0.0, 5.491895, 8.561329], [3.17436, 1.832718, 10.120376], [1.58509, 4.580588, 7.0], [1.58176, 2.752206, 8.561329], [1.58509, 4.580588, 10.122658]]}}, "alignment": "type II, with electrons in Mo₀.₂₅W₀.₇₅S₂ and holes in WTeSe, 1.48 eV apart", "barriers_from_first_into_second_eV": {"electron": -0.013, "hole": 0.568}, "stack": {"principal_strains": [[0.0149, 0.0149], [-0.0143, -0.0143]], "spacing_A": 3.477, "rigid_binding_meV_per_A2": 17.73, "rise_of_second_sheet_by_the_dipole_eV": 0.009, "before_relaxing": {"symbols": ["Se", "W", "Te", "Se", "W", "Te", "Se", "W", "Te", "Se", "W", "Te", "Se", "W", "Te", "Se", "W", "Te", "Se", "W", "Te", "Se", "W", "Te", "Se", "W", "Te", "Se", "W", "Te", "Se", "W", "Te", "Se", "W", "Te", "Se", "W", "Te", "S", "Mo", "S", "S", "W", "S", "S", "W", "S", "S", "W", "S", "S", "Mo", "S", "S", "W", "S", "S", "W", "S", "S", "W", "S", "S", "Mo", "S", "S", "W", "S", "S", "W", "S", "S", "W", "S", "S", "Mo", "S", "S", "W", "S", "S", "W", "S", "S", "W", "S"], "cell": [[12.515789, 0.0, 0.0], [-6.257895, 10.838992, 0.0], [0.0, 0.0, 23.933039]], "positions": [[-1.925506, 7.78184, 10.471381], [-3.851012, 8.337686, 8.857187], [-1.925506, 7.78184, 7.0], [1.444129, 8.615609, 10.471381], [-0.481377, 9.171455, 8.857187], [1.444129, 8.615609, 7.0], [4.813765, 9.449378, 10.471381], [2.888259, 10.005223, 8.857187], [4.813765, 9.449378, 7.0], [0.481376, 5.280535, 10.471381], [-1.44413, 5.83638, 8.857187], [0.481376, 5.280535, 7.0], [3.851012, 6.114303, 10.471381], [1.925506, 6.670149, 8.857187], [3.851012, 6.114303, 7.0], [7.220647, 6.948072, 10.471381], [5.295141, 7.503917, 8.857187], [7.220647, 6.948072, 7.0], [2.888259, 2.779229, 10.471381], [0.962753, 3.335074, 8.857187], [2.888259, 2.779229, 7.0], [6.257894, 3.612997, 10.471381], [4.332388, 4.168843, 8.857187], [6.257894, 3.612997, 7.0], [9.62753, 4.446766, 10.471381], [7.702024, 5.002612, 8.857187], [9.62753, 4.446766, 7.0], [-4.332389, 10.283146, 10.471381], [0.0, 0.0, 8.857187], [-4.332389, 10.283146, 7.0], [5.295142, 0.277923, 10.471381], [3.369636, 0.833769, 8.857187], [5.295142, 0.277923, 7.0], [8.664777, 1.111691, 10.471381], [6.739271, 1.667537, 8.857187], [8.664777, 1.111691, 7.0], [-0.481377, 1.94546, 10.471381], [10.108907, 2.501306, 8.857187], [-0.481377, 1.94546, 7.0], [-1.252414, 4.685058, 16.933039], [-2.818947, 5.589496, 15.37171], [-1.252414, 4.685058, 13.810381], [1.872413, 4.685058, 16.933039], [0.31, 5.583327, 15.37171], [1.872413, 4.685058, 13.810381], [9.696842, 1.976499, 16.930756], [1.869131, 2.882833, 15.37171], [9.696842, 1.976499, 13.812663], [0.31, 1.978878, 16.933039], [-1.249131, 2.882833, 15.37171], [0.31, 1.978878, 13.810381], [5.005481, 4.685058, 16.933039], [3.438947, 5.589496, 15.37171], [5.005481, 4.685058, 13.810381], [8.130308, 4.685058, 16.933039], [6.567894, 5.583327, 15.37171], [8.130308, 4.685058, 13.810381], [3.438948, 1.976499, 16.930756], [8.127025, 2.882833, 15.37171], [3.438948, 1.976499, 13.812663], [6.567895, 1.978878, 16.933039], [5.008763, 2.882833, 15.37171], [6.567895, 1.978878, 13.810381], [-4.381361, 10.104553, 16.933039], [0.31, 0.17, 15.37171], [-4.381361, 10.104553, 13.810381], [-1.256534, 10.104553, 16.933039], [-2.818948, 11.002823, 15.37171], [-1.256534, 10.104553, 13.810381], [6.567895, 7.395995, 16.930756], [-1.259817, 8.302329, 15.37171], [6.567895, 7.395995, 13.812663], [-2.818947, 7.398374, 16.933039], [-4.378079, 8.302329, 15.37171], [-2.818947, 7.398374, 13.810381], [1.876533, 10.104553, 16.933039], [6.567895, 0.17, 15.37171], [1.876533, 10.104553, 13.810381], [5.00136, 10.104553, 16.933039], [3.438947, 11.002823, 15.37171], [5.00136, 10.104553, 13.810381], [0.31, 7.395995, 16.930756], [4.998078, 8.302329, 15.37171], [0.31, 7.395995, 13.812663], [3.438947, 7.398374, 16.933039], [1.879816, 8.302329, 15.37171], [3.438947, 7.398374, 13.810381]]}, "relaxed": {"symbols": ["Se", "W", "Te", "Se", "W", "Te", "Se", "W", "Te", "Se", "W", "Te", "Se", "W", "Te", "Se", "W", "Te", "Se", "W", "Te", "Se", "W", "Te", "Se", "W", "Te", "Se", "W", "Te", "Se", "W", "Te", "Se", "W", "Te", "Se", "W", "Te", "S", "Mo", "S", "S", "W", "S", "S", "W", "S", "S", "W", "S", "S", "Mo", "S", "S", "W", "S", "S", "W", "S", "S", "W", "S", "S", "Mo", "S", "S", "W", "S", "S", "W", "S", "S", "W", "S", "S", "Mo", "S", "S", "W", "S", "S", "W", "S", "S", "W", "S"], "cell": [[12.515789, 0.0, 0.0], [-6.257895, 10.838992, 0.0], [0.0, 0.0, 24.070072]], "positions": [[-1.921258, 7.784282, 10.434642], [-3.849696, 8.336251, 8.837392], [-1.925232, 7.781781, 7.000851], [1.445242, 8.614771, 10.438288], [-0.480538, 9.172535, 8.838144], [1.444001, 8.615416, 7.001219], [4.812464, 9.444642, 10.431649], [2.886413, 10.005229, 8.838381], [4.813409, 9.449059, 7.000416], [0.479496, 5.281455, 10.438596], [-1.443664, 5.835754, 8.838577], [0.481365, 5.280675, 7.001313], [3.851273, 6.111046, 10.437262], [1.925704, 6.670032, 8.839343], [3.850861, 6.114216, 7.000924], [7.224239, 6.944105, 10.433094], [5.294926, 7.501559, 8.837948], [7.220551, 6.9482, 7.000451], [2.886326, 2.782693, 10.435069], [0.962351, 3.336385, 8.838558], [2.887999, 2.779072, 7.000746], [6.258862, 3.612976, 10.438507], [4.332493, 4.168574, 8.837937], [6.257847, 3.613012, 7.000902], [9.627341, 4.446274, 10.43742], [7.702569, 5.001798, 8.83734], [9.627651, 4.446817, 7.000671], [-4.331825, 10.285123, 10.427428], [-0.001241, -0.000139, 8.835959], [-4.332217, 10.282963, 7.0], [5.297087, 0.282519, 10.434894], [3.370989, 0.835478, 8.837304], [5.295143, 0.277976, 7.000423], [8.662367, 1.111316, 10.437695], [6.740173, 1.668394, 8.837453], [8.664958, 1.111614, 7.000756], [-0.486967, 1.945358, 10.432387], [10.106928, 2.501767, 8.837739], [-0.48143, 1.945667, 7.000417], [-1.253366, 4.687075, 17.066256], [-2.819567, 5.588449, 15.488839], [-1.252193, 4.6848, 13.908281], [1.874242, 4.685956, 17.066095], [0.31121, 5.583503, 15.487827], [1.876143, 4.685494, 13.908266], [9.696235, 1.977309, 17.064789], [1.871639, 2.882746, 15.490381], [9.700503, 1.979074, 13.911339], [0.310339, 1.97802, 17.068721], [-1.248692, 2.883396, 15.489611], [0.314169, 1.977777, 13.915576], [5.004216, 4.686843, 17.066194], [3.439051, 5.590225, 15.488294], [5.003179, 4.685242, 13.908209], [8.131586, 4.68509, 17.065847], [6.567258, 5.583808, 15.488902], [8.129243, 4.686933, 13.907973], [3.439503, 1.976865, 17.066135], [8.12724, 2.882484, 15.486982], [3.442023, 1.972808, 13.915452], [6.568178, 1.976972, 17.066311], [5.009085, 2.882403, 15.488592], [6.567444, 1.976258, 13.907061], [-4.382305, 10.106125, 17.070072], [0.310576, 0.170969, 15.494337], [-4.383215, 10.102141, 13.922344], [-1.254327, 10.104256, 17.067331], [3.440358, 0.163009, 15.492405], [-1.256972, 10.100696, 13.912531], [6.56671, 7.395734, 17.066658], [-1.260167, 8.300104, 15.489468], [6.564255, 7.399415, 13.917922], [-2.818853, 7.395589, 17.068163], [-4.37981, 8.300977, 15.493423], [-2.823974, 7.39524, 13.913467], [1.875114, 10.106552, 17.0664], [6.567956, 0.169459, 15.488325], [1.87571, 10.105286, 13.908648], [5.002108, 10.105411, 17.068504], [9.69698, 0.165943, 15.489599], [5.004459, 10.110121, 13.917221], [0.309678, 7.395835, 17.064404], [4.99682, 8.303476, 15.491333], [0.30957, 7.395276, 13.909777], [3.438192, 7.396556, 17.067064], [1.878467, 8.302616, 15.488589], [3.437022, 7.400712, 13.909407]]}}, "notes_on_the_results": {"warnings": ["One barrier is too near zero for this method to settle the type of alignment."]}, "run_times": ["r²SCAN+rVV10 relaxation of a free sheet in VASP, on 9×9 k-points (3 atoms): 325 s on 16 vCPUs (Intel Xeon).", "r²SCAN and HSE06 bands of a free sheet in VASP, on 18×18 k-points (3 atoms): 241 s on 16 vCPUs (Intel Xeon).", "r²SCAN bands of a free sheet with spin–orbit coupling in VASP, on 36×36 k-points (3 atoms): 333 s on 16 vCPUs (AMD EPYC).", "r²SCAN+rVV10 relaxation of a free sheet in VASP, on 5×5 k-points (12 atoms): 1,694 s on 16 vCPUs (AMD EPYC).", "r²SCAN and HSE06 bands of a free sheet in VASP, on 6×6 k-points (12 atoms): 238 s on 60 vCPUs (Intel Xeon).", "r²SCAN bands of a free sheet with spin–orbit coupling in VASP, on 6×6 k-points (12 atoms): 165 s on 60 vCPUs (Intel Xeon).", "r²SCAN+rVV10 search for the stack's spacing in VASP, on 2×2 k-points (87 atoms): 2,314 s on 60 vCPUs (Intel Xeon).", "r²SCAN+rVV10 relaxation of the stack in VASP, on 2×2 k-points (87 atoms): 2,174 s on 60 vCPUs (AMD EPYC).", "r²SCAN+rVV10 energy and dipole of the stack in VASP, on 2×2 k-points (87 atoms): 2,905 s on 60 vCPUs (AMD EPYC).", "r²SCAN+rVV10 energy and dipole of the stack's lower sheet in VASP, on 2×2 k-points (39 atoms): 453 s on 60 vCPUs (AMD EPYC).", "r²SCAN+rVV10 energy and dipole of the stack's upper sheet in VASP, on 2×2 k-points (48 atoms): 571 s on 60 vCPUs (AMD EPYC)."]}